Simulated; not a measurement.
{"formula": "Zr6RuN4", "space_group": "Cmcm", "property": "Mössbauer parameters", "of": {"nucleus": "99Ru"}, "method": {"name": "r²SCAN", "program": "dft", "known_error": "In our tests its isomer shifts missed 11 measured ones by 0.06 mm/s on average, of a range of 1.9."}, "notes": ["The parameters are for atoms at rest. Velocities are for the γ ray of 89.4 keV. The coupling is eQVzz, for the excited level's tabulated quadrupole moment Q of +231 mb (Stone, IAEA, INDC(NDS)-0833, 2021).", "The isomer shift is against Ru metal, from the density at the nucleus by a straight line that is fitted to the measured shifts of 11 sites. Four of those are complex ions, which we calculated in salts of our own choice. We haven't compared this nucleus's calculated couplings with measured ones."], "values": {"sites": {"Ru": {"isomer_shift_mm_per_s": 0.2, "quadrupole_coupling_mm_per_s": -0.85, "Vzz_1e21_V_per_m2": -11.0, "asymmetry": 0.7, "Vzz_axis": "along c"}}}, "structure": {"cell": {"a": 3.275, "b": 11.057, "c": 17.297}, "sites": [["Zr", "4a", 0, 0, 0], ["Zr", "4c", 0, 0.1539, 0.25], ["Zr", "8f", 0, 0.2753, 0.5804], ["Zr", "8f", 0, 0.4579, 0.1518], ["Ru", "4c", 0, 0.8365, 0.25], ["N", "8f", 0, 0.0945, 0.1193], ["N", "8f", 0, 0.3607, 0.0381]], "relaxed_in": "r²SCAN", "starting_structure": "a calculated one from the Alexandria database"}, "ground_state": {"method": "r²SCAN", "program": "dft", "energy_above_hull_meV_per_atom": 35, "magnetic_order": "none"}, "notes_on_the_results": {"notes": ["By Löwdin's projections, Ru's d orbitals hold 7.40 electrons, and dxy + dx²−y² − (dxz + dyz)/2 − dz² is −0.05, with z along the axis of Vzz. These counts move charge from anions to cations, so they compare only between sites with like neighbours, and to about 0.03 electron. A positive imbalance makes Vzz more positive, but uneven p orbitals, which aren't counted, often outweigh it."]}, "run_times": {"this_property": ["r²SCAN single point with electric field gradients, 2 runs (22 atoms): 17 s (300 k-points) and 29 s (588 k-points) on 16 vCPUs (AMD EPYC).", "r²SCAN single point (22 atoms, 300 k-points): 17 s on 16 vCPUs (AMD EPYC).", "Together these used 17 vCPU-minutes."]}}